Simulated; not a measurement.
{"compound": "Zr(C12H20N)(C7H7)", "formula": "C19H27NZr", "g_per_mol": 360.7, "ligands_with_charges_guessed_from_their_bond_lengths": {"C12H20N": "CC(C)(C)c1ccc(C(C)(C)C)[n-]1, bound by 4 C and 1 N", "C7H7": "C1=CC=C[CH-]C=C1, bound by 7 C"}, "crystal": "The start is a measured structure (at 100 K, Kreye et al., 2013, doi:10.1039/c2dt32433d; COD 7022359). As it's used here, it's in P2_1/c and is made of molecules, with 4 C19H27NZr in a primitive cell.", "method": "Plane-wave PAW DFT in VASP 6.6.1, at 520 eV, without spin–orbit coupling. rev-vdW-DF2 relaxed the crystal, with its cell and in its starting symmetry unless a mode at Γ proved clearly unstable, and the free molecule. r²SCAN-D4, r²SCAN+rVV10 and, in all but the dearest crystals, PBE0-D4 are single points on those structures. The compound is taken to stay this crystal and to evaporate whole: melting, other crystal forms, the loss of a ligand and decomposition weren't calculated, so a value doesn't show that it can be sublimed. Each molecule is in a cube that keeps it over 9 Å from its images, with a dipole correction. The crystal's k-mesh is 3×2×1 for its energies, in a primitive cell of 6.3×9.4×29.8 Å, and repeats over at least 10.5 Å for its relaxation. PBE0's exact exchange is cut off at 7 Å in both phases. No larger or smaller molecule was tried in the vapour. Its vibrations weren't calculated, so it has no vapour pressure, and the crystal's stability is untested.", "known_errors": ["In a check against measurements, rev-vdW-DF2 met our marks for enthalpies and temperatures, but missed our mark for changes between like compounds. They're mostly halides, carbonyls, cyclopentadienyls and β-diketonates, with no amide or alkoxide. Some vibrations, single points and gases' shapes were redone after its first scores.", "On 69 measured crystals the enthalpy's mean error was 13% in rev-vdW-DF2, 13% in r²SCAN-D4, 19% in r²SCAN+rVV10 and 11% in PBE0-D4, with biases of +8%, +3%, +17% and +3%. Part of that is the measurements', as two of one compound differ by 13% on average, in the 39 that have several. In rev-vdW-DF2 the change between 92 like pairs was off by 14 kJ/mol (81% of its mean size), with the right sign in 40 of the 53 changes of 10 kJ/mol or more.", "On 29, the kelvins at which a measured pressure is reached were off by 8%, 12%, 8% and 12%, in that order of methods, and the pressures by a mean 1.0, 1.6, 1.0 and 1.7 powers of ten. For the 16 metal-organics, hypothetical packings included, log10 of the calculated pressure over the measured one averaged +1.2, +1.9, +0.1 and +2.4, and 9 M(acac)3's entropies of sublimation were 12 to 20% too high, which r²SCAN+rVV10's high enthalpies offset.", "Hypothetical packings were off by 24% in 25 enthalpies and 15% in 6 temperatures, in rev-vdW-DF2. The worst temperature, ZrBr4's, was off by -44%.", "A second DFT program, our DFT code, repeated 44 early crystals' static energies on the same structures. It differed by a mean 1.5% in r²SCAN+rVV10, but was always lower in rev-vdW-DF2: by 4 to 7% for compounds with carbon, and by up to 18% for halides.", "In small crystals, 680 eV (six tested) or finer grids (five) moved the static energies by 0.6% at most. Another 3 Å on the least vacuum and the mesh's least repeat (eleven) moved them by up to 0.3%, or 2% in SbI3. A larger cell for the vibrations moved six crystals' entropies by up to 1.6%, and their lowest optical modes by up to 7%, but in 39 whose first cell had forces of over 0.04 eV/Å it moved the entropy by up to 6%, and in 17 of those a low mode by 10 to 58%. ", "For a random 30 early molecules of over 35 atoms, a longer search of the gas's shapes, from another seed, gained at most 0.6 kJ/mol (0.3% of the static energy). "], "spin": {"net_unpaired_electrons": "0", "about": "The lowest that was found in r²SCAN, for the molecule in its starting shape. It's held in both phases, with the crystal's molecules parallel.", "others_in_kJ_per_mol_above_it": {"2": 190}}, "sublimation": [{"change": "Zr(C12H20N)(C7H7), crystal → Zr(C12H20N)(C7H7), gas", "static_energy_kJ_per_mol": {"rev-vdW-DF2": 123.0, "r²SCAN-D4": 105.5, "r²SCAN+rVV10": 127.0, "PBE0-D4": 100.4, "range": "26.6 kJ/mol, 23% of their mean size"}, "enthalpy_at_298_K_kJ_per_mol_guessed_as_2RT_less": {"rev-vdW-DF2": 118.0, "r²SCAN-D4": 100.5, "r²SCAN+rVV10": 122.0, "PBE0-D4": 95.5, "range": "26.5 kJ/mol, 24% of their mean size"}}], "parts_of_the_first_static_energy_kJ_per_mol": {"parting_the_rigid_molecules_in_rev-vdW-DF2": 124.6, "their_relaxing_in_the_gas_in_rev-vdW-DF2": -1.6, "the_D4_term_of_r²SCAN-D4": 70.8, "the_D4_term_of_PBE0-D4": 113.2}, "in_rev-vdW-DF2": {"mean_bonds_Å": {"measured": {"Zr–N": 2.4, "Zr–C": 2.399}, "relaxed_crystal": {"Zr–N": 2.381, "Zr–C": 2.411}, "gas": {"Zr–N": 2.375, "Zr–C": 2.409}}, "crystal": {"density_g_per_cm3": 1.4, "short_contacts_between_molecules_Å": {"H···H": 2.16, "C···H": 2.73, "C···C": 3.43, "Zr···C": 4.36}, "space_group": "P2_1/c", "hall_symbol": "-P 2ybc", "cell_Å_and_degrees": [6.31, 29.826, 9.94, 90.0, 113.872, 90.0], "fractional_sites": "Zr 0.5191 0.8441 0.8539; N 0.3713 0.9021 0.9563; C 0.3978 0.9652 0.6309; C 0.2196 0.9946 0.7989; C 0.0606 0.9251 0.6501; C 0.3418 0.8321 0.1584; C 0.4909 0.9037 0.2955; C 0.7698 0.8421 0.3044; C 0.2827 0.9520 0.7348; C 0.5431 0.8657 0.2075; C 0.6381 0.8288 0.6651; C 0.8141 0.8128 0.7998; C 0.3932 0.8205 0.6068; C 0.7892 0.7858 0.9116; C 0.2657 0.7950 0.6708; C 0.5819 0.7674 0.9156; C 0.3495 0.7717 0.8085; C 0.6943 0.9228 0.9201; C 0.7678 0.8985 0.0550; C 0.4496 0.9253 0.8638; C 0.5654 0.8871 0.0756; H 0.5514 0.9866 0.6866; H 0.2750 0.9843 0.5364; H 0.4523 0.9353 0.5878; H 0.1391 0.9857 0.8752; H 0.0961 0.0156 0.7101; H 0.3748 0.0149 0.8601; H 0.0979 0.8953 0.5978; H 0.9341 0.9461 0.5631; H 0.9805 0.9137 0.7241; H 0.1819 0.8478 0.0800; H 0.3127 0.8200 0.2542; H 0.3800 0.8026 0.1051; H 0.6347 0.9279 0.3372; H 0.4645 0.8896 0.3902; H 0.3327 0.9220 0.2255; H 0.8139 0.8155 0.2426; H 0.7513 0.8260 0.3989; H 0.9154 0.8660 0.3468; H 0.6965 0.8525 0.6036; H 0.9870 0.8267 0.8275; H 0.2894 0.8380 0.5046; H 0.9469 0.7810 0.0113; H 0.0772 0.7966 0.6126; H 0.6029 0.7500 0.0170; H 0.2159 0.7579 0.8404; H 0.8075 0.9367 0.8721; H 0.9460 0.8907 0.1277"}, "gas": {"Zr(C12H20N)(C7H7)": {"search": "The learned potential OrbMol-v2 relaxed 24 shaken starts, with any groups turned, and no other isomer tried. DFT relaxed the shape that it has in the crystal's start, and the potential's lowest. They ended within 0.3 kJ/mol. One ring was then turned halfway to its next atom and it was relaxed again, which gained under 0.3 kJ/mol, if anything.", "ligand_atoms_at_bonding_distance": "Zr has 11 C and 1 N", "dipole_D": 2.27, "structure_Å": "Zr 0.349 0.624 0.275; N -0.452 -1.527 -0.335; C 1.396 -0.521 -3.494; C 0.282 -2.752 -3.173; C 2.122 -2.037 -1.625; C -1.304 -1.913 2.435; C -3.161 -2.627 0.908; C -3.223 -0.354 1.979; C 0.924 -1.545 -2.453; C -2.308 -1.428 1.376; C 1.446 2.515 -0.544; C 0.266 2.957 0.134; C 2.458 1.612 -0.081; C -0.217 2.575 1.426; C 2.528 0.926 1.169; C 0.383 1.687 2.378; C 1.606 0.959 2.261; C -1.036 0.121 -1.812; C -1.956 0.154 -0.722; C -0.140 -0.945 -1.555; C -1.585 -0.892 0.156; H 0.569 -0.191 -4.142; H 2.165 -0.971 -4.141; H 1.831 0.367 -3.008; H -0.068 -3.495 -2.440; H 1.017 -3.235 -3.837; H -0.579 -2.434 -3.781; H 2.619 -1.196 -1.113; H 2.859 -2.524 -2.283; H 1.800 -2.759 -0.861; H -0.628 -2.671 2.016; H -1.843 -2.353 3.289; H -0.692 -1.076 2.810; H -3.896 -2.313 0.150; H -3.707 -3.064 1.760; H -2.521 -3.406 0.466; H -2.644 0.529 2.295; H -3.744 -0.757 2.861; H -3.991 -0.026 1.261; H 1.550 2.852 -1.577; H -0.415 3.569 -0.460; H 3.238 1.365 -0.803; H -1.207 2.952 1.689; H 3.338 0.200 1.263; H -0.205 1.490 3.276; H 1.813 0.255 3.070; H -1.035 0.791 -2.669; H -2.780 0.854 -0.601"}}}, "run_times": ["r²SCAN single point on a molecule, to choose its spin, in VASP, 2 runs (48 atoms): 90 to 153 s each on 16 vCPUs (AMD EPYC).", "rev-vdW-DF2 relaxation of a crystal and its cell in VASP (192 atoms): 4,885 s on 16 vCPUs (AMD EPYC).", "single points on a crystal, up to r²SCAN+rVV10, in VASP (192 atoms): 1,415 s on 16 vCPUs (Intel Xeon).", "single points on a crystal, up to PBE0, in VASP (192 atoms): 8,845 s on 32 vCPUs (Intel Xeon).", "rev-vdW-DF2 single point on a molecule in its crystal's shape, in VASP (48 atoms): 117 s on 16 vCPUs (Intel Xeon).", "a search of a molecule's shapes, with the learned potential OrbMol-v2 (48 atoms): 130 s on 8 vCPUs (Intel Xeon).", "rev-vdW-DF2 relaxation of a molecule in VASP, 3 runs (48 atoms): 772 to 1,459 s each on 16 vCPUs (AMD EPYC).", "single points on a molecule, up to r²SCAN+rVV10, in VASP (48 atoms): 436 s on 16 vCPUs (AMD EPYC).", "single points on a molecule, up to PBE0, in VASP (48 atoms): 624 s on 16 vCPUs (AMD EPYC)."]}